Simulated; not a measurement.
{"formula": "Y2Ti2O7", "space_group": "C2/m", "property": "relaxed structure and formation energy", "method": {"name": "r²SCAN", "program": "dft", "known_error": "On oxides and halides in our tests, it missed measured formation enthalpies by 0.07 eV per atom and volumes by 1% on average. Its competing phases and elements may have used any of our builds. Put on one zero, their energies agreed within 0.13 meV per atom in nine of ten, but about one magnetic run in fifty ended in another state."}, "notes": ["A learned potential took the relaxation's first steps, and DFT finished it. No distortion of lower symmetry was looked for, except any that an order of spins or orbitals brings, so the crystal may be unstable against one.", "The hull is built from a list of measured and predicted phases of these elements, in the same method. Most of those were relaxed by a learned potential and then loosely by DFT, which in a few left the potential's cell as it was.", "In our tests the cohesive energies of 22 transition metals missed by 0.4 eV per atom on average, and a compound carries its elements' errors in proportion.", "A label such as O1 counts that element's sites, in the structure's order.", "The formation energy is relative to hcp Y (ferromagnetic in r²SCAN, unlike the real metal; the moments lower that metal by about 40 meV per Y atom), ω-Ti (lower in r²SCAN than its usual form) and O₂ molecules.", "In a wide-gap oxide of Ti, V, Nb, Ta, Mo or W, the gap in r²SCAN is typically 0 to 15% below the measured edge of absorption, by our tests."], "caution": "Some of these results are doubtful; see the notes after them.", "structure": {"cell": {"a": 6.768, "b": 9.361, "c": 5.218, "beta": 101.17}, "sites": [["Y", "4g", 0, 0.3098, 0], ["Ti", "4i", 0.2449, 0, 0.4027], ["O", "2c", 0, 0, 0.5], ["O", "4i", 0.4219, 0, 0.7226], ["O", "8j", 0.2337, 0.1626, 0.2082]], "relaxed_in": "r²SCAN", "before_relaxation": {"source": "a calculated one from the Alexandria database", "space_group": "C2/m", "cell": {"a": 6.834, "b": 9.46, "c": 5.267, "beta": 101.4}, "sites": [["Y", "4g", 0, 0.3104, 0], ["Ti", "4i", 0.2431, 0, 0.4014], ["O", "2c", 0, 0, 0.5], ["O", "4i", 0.4201, 0, 0.722], ["O", "8j", 0.2332, 0.162, 0.2065]]}}, "values": {"formation_energy_eV_per_atom": -3.612, "energy_above_hull_meV_per_atom": 43, "cohesive_energy_eV_per_atom": 7.02, "band_gap_eV": 4.39, "gap_is_direct": false, "least_direct_gap_eV": 4.48, "density_g_per_cm3": 3.95, "volume_Å3_per_atom": 14.74, "magnetic_order": "none", "dimensions_of_bonding": 3, "is_polar": false, "nearest_neighbours_Å": {"Ti–O": 1.82, "Y–O": 2.22}, "neighbours": {"Y": "6 O (2 at 2.22 and 4 at 2.29 Å)", "Ti": "5 O (4 at 1.82 to 1.86 and 1 at 2.47 Å)", "O1": "2 Ti at 1.83 Å (180° apart)", "O2": "2 Ti at 1.86 and 2.47 Å and 2 Y at 2.29 Å", "O3": "1 Ti at 1.82 Å and 2 Y at 2.22 and 2.29 Å"}, "shortest_distances_of_other_pairs_Å": {"Ti–Ti": 3.4, "Y–Ti": 3.46, "Y–Y": 3.56}, "lowest_mixture_of_other_formulas": [{"formula": "Y2Ti4O11", "space_group": "C2/c", "share_of_atoms": 0.515, "formation_energy_eV_per_atom": -3.535, "structure_is_by_analogy": true}, {"formula": "Y2TiO5", "space_group": "Pnma", "share_of_atoms": 0.485, "formation_energy_eV_per_atom": -3.742, "structure_is_from": "the Materials Project"}], "energy_above_that_mixture_meV_per_atom": 24}, "measured": ["Measured on Y2Ti2O7 (pyrochlore, Fd-3m): density 5.03 g/cm³ (directly measured density).", "Measured on Y2Ti2O7 (Fd-3m): density 5030 kg/m³.", "Measured on Y2Ti2O7 (Fd-3m): formation enthalpy -3874 kJ/mol (298 K).", "Measured on Y2Ti2O7 (Fd-3m): formation enthalpy -3870 kJ/mol (powder, 298.15 K, oxide melt solution calorimetry).", "Measured on Y2Ti2O7 (Fd-3m): volume 11.70 Å³/atom (293 K, diffraction)."], "notes_on_the_results": {"notes": ["Through its 6 O, Y shares edges with 3 Y and 2 Ti, and corners with 4 Ti. Through its 5 O, Ti shares edges with 2 Y and 1 Ti, and corners with 4 Y and 1 Ti (Ti–O–Ti 180°).", "The crystal lies 43 meV per atom above another structure of this formula, one built by analogy with a form of Nd₂Ti₂O₇, in space group P2_1. That structure has a formation energy of −3.655 eV per atom and 11.7 Å³ per atom, and is listed with 44 atoms in its primitive cell. On its own mesh of k-points, that structure's gap is 3.5 eV in r²SCAN.", "Another structure of this formula, a measured one (COD 4030878) in space group Fd-3m, lies 34 meV per atom below the crystal.", "The relaxed crystal is itself among the listed phases, one built by analogy.", "No moments survive from a start with parallel spins.", "The band gap is indirect, from the zone-boundary point k = (0, 1, 0) to a point near k = (0.35, 0, −0.15). The least direct gap lies at the zone-boundary point k = (0, 1, 0). Here k is in the reciprocal axes of the conventional cell."]}, "run_times": {"relaxation_and_ground_state": ["The learned potential PET-MAD, first guess at the structure, which DFT may not use (11 atoms): 15 s on 4 vCPUs (AMD EPYC).", "r²SCAN single point, 2 runs (11 atoms): 12 s (240 k-points) and 13 s (60 k-points, spin-polarised) on 4 vCPUs.", "r²SCAN relaxation (11 atoms, 60 k-points, 6 steps): 12 s on 4 vCPUs (AMD EPYC).", "r²SCAN single point with band energies (11 atoms, 64 k-points, bands at 130 k-points): 6 s on 16 vCPUs (AMD EPYC).", "r²SCAN single point with band energies (11 atoms, 64 k-points, bands at 47 k-points): 9 s on 4 vCPUs (AMD EPYC).", "Together these used 5.7 vCPU-minutes."]}}